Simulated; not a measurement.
{"formula": "C14H12N4O3", "space_group": "P-1", "property": "effective masses", "method": {"name": "r²SCAN+rVV10 without spin–orbit coupling or phonons, as the bare bands' conductivity masses, averaged over each edge's carriers at 300 K", "program": "The DFT code and BoltzTraP2 26.3.1"}, "notes": ["A carrier's mass is the harmonic mean over directions.", "The distance to the next band is the least at one k-point, among the states within 0.1 eV of the edge.", "A density-of-states mass gives the effective density of states at 300 K, and can lie under the conductivity mass where a band isn't parabolic.", "Values are capped at 50 mₑ. A heavier mass is only rough, and the interpolation's noise can make it far too light.", "Coordinates of k are in the reciprocal axes of the conventional cell.", "The remaining notes are on the crystal's structure and ground state.", "In a crystal of molecules, the gap in r²SCAN+rVV10 was typically 35 to 45% narrower than by G₀W₀ in our tests."], "caution": "Some of these results are doubtful; see the notes after them.", "structure": {"cell": {"a": 6.722, "b": 7.349, "c": 12.387, "alpha": 86.88, "beta": 89.97, "gamma": 79.05}, "sites": [["C", "2i", 0.0034, 0.4584, 0.2607], ["C", "2i", 0.0832, 0.4468, 0.3649], ["C", "2i", 0.1054, 0.5246, 0.1742], ["C", "2i", 0.0984, 0.883, 0.886], ["C", "2i", 0.1942, 0.0587, 0.729], ["C", "2i", 0.2457, 0.9506, 0.6288], ["C", "2i", 0.2663, 0.9759, 0.4402], ["C", "2i", 0.2673, 0.5012, 0.3824], ["C", "2i", 0.2881, 0.5818, 0.1926], ["C", "2i", 0.3203, 0.744, 0.0114], ["C", "2i", 0.3465, 0.273, 0.9742], ["C", "2i", 0.3702, 0.5692, 0.2967], ["C", "2i", 0.4557, 0.9002, 0.8569], ["C", "2i", 0.4857, 0.7938, 0.9572], ["H", "2i", 0.0031, 0.3929, 0.4316], ["H", "2i", 0.0543, 0.0768, 0.1475], ["H", "2i", 0.0445, 0.5305, 0.0932], ["H", "2i", 0.032, 0.1166, 0.7286], ["H", "2i", 0.1401, 0.5829, 0.7533], ["H", "2i", 0.1604, 0.8829, 0.4299], ["H", "2i", 0.1896, 0.2617, 0.9853], ["H", "2i", 0.2496, 0.0863, 0.3771], ["H", "2i", 0.2741, 0.1747, 0.7285], ["H", "2i", 0.3312, 0.4919, 0.4633], ["H", "2i", 0.4196, 0.8946, 0.4418], ["H", "2i", 0.5142, 0.6104, 0.3092], ["O", "2i", 0.2255, 0.0664, 0.5409], ["O", "2i", 0.294, 0.7841, 0.6278], ["O", "2i", 0.4181, 0.0418, 0.1999], ["N", "2i", 0.1251, 0.7848, 0.9773], ["N", "2i", 0.2468, 0.9427, 0.8269], ["N", "2i", 0.3935, 0.6518, 0.1058], ["N", "2i", 0.4021, 0.3573, 0.8855]], "relaxed_in": "r²SCAN+rVV10", "starting_structure": "a measured one from the Crystallography Open Database"}, "values": {"electron_mass_mₑ": 8.7, "electron_masses_by_direction_mₑ": {"at 2° from [1−10]": 3.4, "at 8° from [110]": 22, "at 2° from the normal to the ab plane": "over 50"}, "electron_density_of_states_mass_mₑ": 9.2, "effective_density_of_conduction_states_at_300_K_per_cm3": 7e+20, "conduction_bottom_at": "near k = (0.27, −0.13, 0.33)", "distance_to_the_next_conduction_band_eV": 0.14, "hole_mass_mₑ": 6.9, "hole_masses_by_direction_mₑ": {"at 18° from a": 3.4, "at 19° from the normal to the ac plane": 7.4, "normal to the ab plane": "over 50"}, "hole_density_of_states_mass_mₑ": 5.8, "effective_density_of_valence_states_at_300_K_per_cm3": 3.5e+20, "valence_top_at": "zone-boundary point k = (0.5, 0, 0)", "distance_to_the_next_valence_band_eV": 0.09}, "ground_state": {"method": "r²SCAN+rVV10", "program": "dft", "energy_above_hull_meV_per_atom": 244, "magnetic_order": "none"}, "notes_on_the_results": {"notes": ["Electrons, whose edge lies at a point near k = (0.27, −0.13, 0.33): 3.43 mₑ at 2° from [1−10], 21.9 at 8° from [110] and 130 at 2° from the normal to the ab plane, with a harmonic mean of 8.70. Their density-of-states mass, with all bands and valleys, is 9.19 mₑ. At the edge's own wavevector, the next band lies 0.42 eV higher. Among the states within 0.1 eV of the edge, that vertical distance falls to about 0.14 eV.", "Holes, whose edge lies at the zone-boundary point k = (0.5, 0, 0): 3.40 mₑ at 18° from a, 7.36 at 19° from the normal to the ac plane and 310 normal to the ab plane, with a harmonic mean of 6.92. Their density-of-states mass, with all bands and valleys, is 5.76 mₑ. At the edge's own wavevector, the next band lies 0.20 eV lower. Among the states within 0.1 eV of the edge, that vertical distance falls to about 0.09 eV.", "HSE06 puts the conduction bottom at zone-boundary point k = (0.5, 0, −0.5), so the electrons' masses may differ from these.", "HSE06 puts the valence top at zone-boundary point k = (0.5, 0, −0.5), so the holes' masses may differ from these.", "The remaining notes are on the crystal's structure and ground state.", "Its volume ends 7% smaller than in the measured structure from which it began. The calculation leaves out thermal and zero-point expansion."], "on_the_method": {"known_error": "We have no test on crystals of molecules or on bands as narrow as its electrons' and holes', whose masses depend strongly on the functional, and whose real carriers often hop as small polarons."}}, "run_times": {"this_property": ["r²SCAN+rVV10 single point with band energies, 6 runs (66 atoms, 18 k-points): from 10 s (bands at 1 k-point) to 53 s (bands at 320 k-points) on 16 vCPUs (Intel Xeon), summing to 3.4 min.", "BoltzTraP2, band interpolation and Boltzmann transport (66 atoms, 5 bands, 336 irreducible k-points): 6 s on 4 vCPUs (Intel Xeon).", "Together these used 55 vCPU-minutes."]}}